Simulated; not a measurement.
{"formula": "Sr3MgOs2O9", "space_group": "P-3m1", "property": "effective masses", "method": {"name": "r²SCAN without spin–orbit coupling or phonons, as the bare bands' conductivity masses, averaged over each edge's carriers at 300 K", "program": "The DFT code and BoltzTraP2 26.3.1", "known_error": "We have no test on magnets, whose masses depend strongly on the functional."}, "notes": ["A carrier's mass is the harmonic mean over directions.", "The distance to the next band is the least at one k-point, among the states within 0.1 eV of the edge.", "Spin–orbit coupling on its heavy atoms can change the masses markedly.", "The moments are held in their order, which a real crystal may have lost at 300 K. Another order, even of nearly the same energy, can halve or double a heavy mass.", "The remaining notes are on the crystal's structure and ground state.", "With spin–orbit coupling a gap in r²SCAN is usually too narrow, so it needn't be nearer the real one than the gap without.", "The magnetic orders were compared without spin–orbit coupling, which is strong on Os, and can change which is lowest.", "r²SCAN can choose the wrong magnetic order, or give one to a crystal that really has none."], "caution": "Some of these results are doubtful; see the notes after them.", "values": {"electron_mass_mₑ": 2.3, "electron_masses_by_direction_mₑ": {"in the ab plane": 2.1, "along c": 2.7}, "electron_density_of_states_mass_mₑ": 5.1, "effective_density_of_conduction_states_at_300_K_per_cm3": 2.9e+20, "conduction_bottom_at": "M", "distance_to_the_next_conduction_band_of_its_spin_eV": 0.19, "hole_mass_mₑ": 2.3, "hole_masses_by_direction_mₑ": {"in the ab plane": 1.9, "along c": 4.2}, "hole_density_of_states_mass_mₑ": 8.6, "effective_density_of_valence_states_at_300_K_per_cm3": 6.3e+20, "valence_top_at": "L", "distance_to_the_next_valence_band_of_its_spin_eV": 0.04}, "structure": {"cell": {"a": 5.582, "c": 6.839}, "sites": [["Sr", "1a", 0, 0, 0], ["Sr", "2d", "1/3", "2/3", 0.345], ["Mg", "1b", 0, 0, 0.5], ["Os", "2d", "1/3", "2/3", 0.8322], ["O", "3e", 0.5, 0, 0], ["O", "6i", 0.1712, 0.8288, 0.6726]], "relaxed_in": "r²SCAN", "starting_structure": "a calculated one from the Alexandria database"}, "ground_state": {"method": "r²SCAN", "program": "dft", "energy_above_hull_meV_per_atom": 0, "magnetic_order": "antiferromagnetic"}, "notes_on_the_results": {"notes": ["The gap of these bands, 1.17 eV, is well under HSE06's, 2.44, so their edges may be other states than the real ones, or have other shapes.", "The remaining notes are on the crystal's structure and ground state.", "Without a U, the gap in r²SCAN of a compound with moments on an open d shell can be several times too narrow."]}, "run_times": {"this_property": ["r²SCAN single point with band energies, 6 runs (15 atoms, 288 k-points, spin-polarised): from 10 s (bands at 38 k-points) to 97 s (bands at 320 k-points) on 16 vCPUs, summing to 4.5 min.", "BoltzTraP2, band interpolation and Boltzmann transport (15 atoms, 12 bands, 530 irreducible k-points): 26 s on 4 vCPUs (AMD EPYC).", "Together these used 74 vCPU-minutes."]}}